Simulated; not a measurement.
{"material": "amorphous N₅₅Si₄₅ at 2.714 g/cm³", "nominal_atomic_percent": {"N": 55.0, "Si": 45.0}, "how_its_cells_were_made": "Learned potentials (NEPs) cooled 6 melts of about 100 atoms (starting temperature 4400 to 4900 K) at 7.8 to 130 K/ps, at the stated density. Of several coolings of each, the amorphous one of lowest energy was annealed by the learned potential PET-MAD. The amorphous ones were 4 from NEP89 and 1 from the NEP fitted to PBEsol. VASP, in r²SCAN+rVV10 without spin, then relaxed each glass's atoms at 0 K. Springs hindered gas molecules from forming while it was hot. The density is an input. So fast a quench leaves far more dangling bonds than a real film has, and the composition may really crystallise or unmix.", "remarks": ["Some of these results are doubtful; see the notes after them."], "cell": "Number 1 of 5. One cell's values scatter about the glass's.", "atoms_in_the_cell": {"N": 54, "Si": 44}, "structure": {"method": "A learned potential's quench, last relaxed in r²SCAN+rVV10 by our DFT code.", "cubic_cell_side_angstrom": 10.682, "positions_angstrom": {"N": [[0.85, 2.74, 3.81], [4.51, 3.29, 0.26], [0.79, 5.71, 10.33], [4.96, 10.27, 9.02], [3.49, 0.48, 7.24], [10.28, 0.11, 9.91], [2.23, 9.34, 9.07], [2.9, 1.72, 2.15], [8.33, 3.56, 3.33], [4.32, 8.46, 7.31], [9.12, 10.13, 1.98], [4.2, 6.05, 5.64], [5.16, 8.58, 4.81], [3.12, 6.61, 9.06], [8.14, 9.19, 4.54], [9.3, 1.11, 4.25], [0.89, 0.04, 2.73], [1.29, 5.52, 4.68], [0.33, 8.58, 0.65], [6.35, 10.45, 6.45], [5.28, 0.54, 0.81], [1.09, 1.39, 7.85], [5.24, 3.65, 7.88], [9.4, 2.71, 8.59], [10.09, 3.46, 5.85], [8.73, 6.78, 0.05], [3.82, 10.08, 3.04], [0.25, 6.14, 2.0], [8.11, 4.92, 7.33], [0.12, 3.29, 1.36], [10.56, 8.35, 8.47], [1.78, 0.59, 4.95], [7.84, 7.96, 8.27], [1.85, 7.38, 6.73], [7.56, 9.74, 10.44], [7.55, 2.39, 6.21], [6.88, 5.7, 1.83], [2.34, 4.31, 1.85], [5.27, 8.36, 2.15], [2.39, 3.14, 6.1], [9.04, 0.01, 7.43], [6.55, 0.02, 3.39], [6.51, 6.7, 6.23], [8.48, 1.86, 0.57], [0.2, 5.39, 7.75], [8.56, 6.29, 4.12], [2.86, 1.28, 10.05], [6.02, 7.28, 10.33], [10.56, 8.19, 3.59], [7.04, 1.34, 8.93], [9.43, 7.58, 6.36], [4.24, 6.1, 0.95], [2.64, 7.46, 3.8], [7.18, 4.09, 10.02]], "Si": [[2.51, 0.39, 3.27], [0.24, 7.06, 7.27], [7.96, 5.18, 0.55], [3.8, 4.53, 1.14], [2.57, 6.52, 5.32], [9.15, 8.94, 7.64], [10.45, 6.93, 0.48], [1.56, 2.83, 2.28], [7.49, 0.91, 7.21], [5.49, 4.13, 9.55], [3.27, 0.04, 8.97], [3.91, 1.65, 0.69], [9.12, 7.77, 4.52], [0.96, 6.79, 3.41], [8.31, 10.54, 3.43], [9.66, 4.1, 7.44], [6.49, 9.67, 4.85], [10.17, 1.09, 8.4], [2.03, 2.5, 9.03], [5.72, 6.94, 1.35], [7.56, 7.98, 9.97], [7.53, 5.23, 3.42], [10.65, 9.35, 2.24], [5.86, 5.34, 5.22], [0.34, 1.07, 4.06], [1.68, 5.18, 8.87], [6.66, 3.85, 6.79], [6.21, 0.12, 9.99], [8.03, 2.57, 9.7], [7.93, 6.64, 7.1], [8.9, 0.13, 0.39], [9.05, 3.26, 1.65], [5.04, 7.5, 6.13], [0.87, 4.84, 1.1], [0.6, 9.33, 9.74], [4.05, 8.43, 3.46], [1.01, 3.82, 5.15], [4.6, 6.29, 9.87], [4.88, 10.12, 7.3], [5.37, 10.18, 2.21], [8.78, 2.7, 4.87], [2.21, 1.36, 6.47], [2.86, 7.98, 8.08], [3.3, 3.73, 7.55]]}}, "density": {"method": "It's an input.", "g_per_cm3": 2.71}, "pressure": {"method": "The static pressure at that density, in r²SCAN+rVV10 by our DFT code.", "known_error": "It was within 1.5 GPa of VASP's in 19 films. It depends on the quench, and isn't a prediction of a deposited film's stress.", "gpa": -9.1}, "thermal_conductivity": {"method": "Calculated by the harmonic theory of Allen and Feldman, in r²SCAN+rVV10 without spin, by our plane-wave PAW DFT code. That relaxed the cell's atoms again at its volume, to 0.003 eV/Å, and found its force constants by perturbation theory, at 500 eV and the k-point (¼, ¼, ¼). They were interpolated to 4×4×4 wavevectors, with the long-ranged forces of the Born charges. A mode's diffusivity sums its couplings to the others by the heat flux, and we gave that sum's delta function a Gaussian's standard deviation of 1.8 meV, which is four spacings of the lower half of the modes. The modes have Bose–Einstein statistics, and the structure is frozen at every temperature. Anharmonicity, the long free paths of sound waves, any electrons' heat and a film's interfaces are left out.", "known_error": "It failed its check, and can read far too low. For 17 films of silicon nitride, silicon and carbon at room temperature, it gave a median 0.7 of the measured value, and 0.4 to 1.0 for eight in ten. It told them apart no better than one constant does. Hydrogenated silicon came out at a third of the measured value, and a bulk diamond-like carbon at under a tenth. Three carbon films read 0.8 to 1.5 at room temperature, and 0.4 to 0.9 at 100 K.", "cautions": ["Some of these results are doubtful; see the notes after them."], "at_300_k_w_per_m_k": 1.33, "along_x_y_and_z_at_300_k_w_per_m_k": [1.39, 1.32, 1.28], "by_temperature_w_per_m_k": {"100 K": 0.495, "150 K": 0.797, "200 K": 1.03, "250 K": 1.2, "300 K": 1.33, "400 K": 1.5, "500 K": 1.6, "600 K": 1.66}, "notes_on_the_results": {"cautions": ["In this cell, halving or doubling the Gaussian changes the value at 100 K by 22%."]}}, "dielectric_response": {"method": "Perturbation theory in r²SCAN+rVV10 by our DFT code, on a shifted 2×2×2 mesh, with the ions' part from the harmonic modes at Γ. One soft mode can dominate that part in a cell.", "known_error": "These weren't checked against measurements, and defect levels in a quenched cell's gap can inflate them. In 16 cells the electronic constant was a median 7% above that of a method in VASP, and the static one 11%.", "electronic_dielectric_constant": 4.4, "static_dielectric_constant": 8.35, "mean_born_charges_e": {"N": -2.51, "Si": 3.08}}, "notes_on_the_results": {"remarks": ["1 of the 6 melts ended with crystallites or stacked layers, and is left out."]}, "run_times": ["r²SCAN+rVV10 relaxation, perturbation theory with a field and Allen–Feldman sums in our DFT code (98 atoms): 686 s on 16 vCPUs (AMD EPYC)."]}